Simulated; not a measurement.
{"formula": "In0.246Al0.754P", "space_group": "F-43m", "property": "random alloy", "of": {"alloy": "In1-xAlxP", "x": 0.754}, "method": {"name": "r²SCAN+rVV10 on a special quasirandom cell of 130 atoms, at 0 K and without the entropy of mixing; the gap is HSE06's without spin–orbit coupling, self-consistent on one k-point, plus what a dense mesh adds in the end members, and with degenerate band edges averaged", "program": "The DFT code, and icet 4.0 for the arrangement", "known_error": "In our tests on 14 alloys of tetrahedral semiconductors, the gap (with spin–orbit coupling, where that was calculated) was on average 0.2 eV narrower than the measured one (mostly at low temperature); outside the nitrides the bowing was on average 0.1 eV off, and usually too small; and six alloys' interaction parameters lay on average 0.03 eV from those fitted to phase diagrams, usually above."}, "notes": ["The gap with spin–orbit coupling is HSE06's, less the 0.02 eV that the coupling takes from the end members' gaps in r²SCAN+rVV10, in proportion.", "The distances are means over each shared site's 4 nearest atoms.", "Our list of phases has no other structure of this formula, so none was compared."], "structure": {"cell": {"a": 5.566}, "sites": [[{"In": 0.246, "Al": 0.754}, "4a", 0, 0, 0], ["P", "4c", 0.25, 0.25, 0.25]], "relaxed_in": "r²SCAN+rVV10", "starting_structure": "one between the relaxed InP and AlP, both begun in the structure of InP, which is a measured one from the Crystallography Open Database"}, "values": {"band_gap_eV": 2.28, "band_gap_with_spin_orbit_eV": 2.26, "gap_type": "indirect", "valence_top_at": "Γ", "conduction_bottom_at": "X", "least_direct_gap_at_the_points_calculated_eV": 3.33, "bowing_at_this_x_eV": 0.13, "end_members_gaps_in_this_structure_eV": {"InP": 1.42, "AlP": 2.28}, "mixing_energy_meV_per_atom": 8.2, "interaction_parameter_eV_per_shared_site": 0.088, "formation_energy_eV_per_atom": -0.628, "density_g_per_cm3": 3.07, "volume_Å3_per_atom": 21.55, "volume_above_vegards_law_percent": -0.4, "mean_nearest_neighbour_distances_Å": {"In–P": 2.52, "Al–P": 2.38}}, "ground_state": {"method": "r²SCAN+rVV10", "program": "dft", "energy_above_hull_meV_per_atom": 8}, "notes_on_the_results": {"notes": ["The bowing is of the gap from Γ to X, which is 2.38 eV in InP and 2.28 in AlP.", "The structure is the supercell's average, in InP's symmetry, and the atoms lie up to 0.21 Å from its sites. A learned potential took the relaxation's first steps, and DFT finished it.", "The formation energy is relative to fcc Al, fcc In and black P (measured enthalpies start from red P or else from white P, which lies higher)."]}, "run_times": {"this_property": ["r²SCAN+rVV10 single point, 6 runs (2 atoms): from 2 s (9×9×9 k-mesh) to 16 s (520 k-points) on 4 vCPUs, summing to 38 s.", "r²SCAN+rVV10 relaxation, 2 runs (2 atoms, 6×6×6 k-mesh, 4 steps): 4 to 5 s each on 4 vCPUs.", "r²SCAN+rVV10 relaxation (130 atoms, 2×2×2 k-mesh, 4 steps): 6.6 min on 16 vCPUs (AMD EPYC).", "r²SCAN+rVV10 single point with band energies, 8 runs (2 atoms): from 2 s (6×6×6 k-mesh, bands at 45 k-points) to 10 s (65 k-points, bands at 5 k-points) on 4 vCPUs, summing to 31 s.", "r²SCAN+rVV10 single point with band energies (130 atoms, 1 k-point, bands at 8 k-points): 4.1 min on 16 vCPUs (AMD EPYC).", "The learned potential PET-MAD, first guess at the structure, which DFT may not use (2 atoms): 13 s on 4 vCPUs (AMD EPYC).", "The learned potential PET-MAD, relaxations of the shaken end members, with the choice of their supercell (130 atoms): 2.2 min on 4 vCPUs (AMD EPYC).", "HSE06 single point with band energies, 4 runs (2 atoms, bands at 5 k-points): from 6 s (6×6×6 k-mesh) to 23 s (65 k-points) on 16 vCPUs, summing to 62 s.", "icet and the learned potential PET-MAD, search for a special quasirandom structure, and its relaxation to start DFT from (130 atoms): 73 s on 4 vCPUs (AMD EPYC).", "r²SCAN+rVV10+SOC single point with band energies, 2 runs (2 atoms, 65 k-points, bands at 5 k-points): 14 to 19 s each on 4 vCPUs (Intel Xeon).", "HSE06 single point with unfolded bands (130 atoms, 1 k-point, bands at 3 k-points): 30 min on 32 vCPUs (Intel Xeon).", "Together these used 19 vCPU-hours.", "Its runs, timed or not, include those on its pure end members."]}}